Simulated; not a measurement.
{"what": "the C 1s, Ti 2p and N 1s XPS lines at a defect", "defect": "C in place of N", "place": "1.1 Å inside the electrode from interface 1", "stack": "orthorhombic Hf₀.₅Zr₀.₅O₂ between TiN(111) electrodes with 5.6 more O per nm²", "series": ["XPS lines: The electrode's outermost N site at interface 1, in a stack of orthorhombic Hf₀.₅Zr₀.₅O₂ between TiN(111) electrodes with 5.6 more O per nm², by what takes it"], "model": "The clean cell has 374 atoms and an area of 160 Å², with sides of 15.2 and 10.5 Å. It repeats the electrode and the oxide with no vacuum, so it's a shorted capacitor with two interfaces, whose outer planes of metal are 18.1 Å apart. The electrode is 7 atomic planes of rock-salt TiN(111), ending in Ti. It's strained by +1.6% and +1.3% in the plane, to fit the oxide, which has r²SCAN's lattice. The oxide has 9 O atoms beyond its formula for each interface. Its interior is polarised across the layers, from interface 2 towards interface 1, and its planes of Hf and Zr alternate. From interface 1 to 2, its planes of 12 cations have 20, 24, 25, 24, 24, 24 and 21 O atoms before, between and after them. The oxide's first layer at interface 1 is polarised the other way, which makes a head-to-head wall about 5 Å in, with an extra O atom. The learned potential PET-MAD annealed its faces from 2200 K, with springs that kept the electrode whole and the layers from mixing. r²SCAN took the lowest of 3 such stacks, tried 14 local disturbances on it (none of the last round lowered it by over 0.06 eV), and relaxed its atoms and period. It is one model, and a real interface has many structures. The Zr atoms at the head-to-head wall can trap electrons, which then count in the charge state of a defect beside them.", "method": "XPS binding energies by ΔSCF in VASP 6.6.1, with plane waves to 420 eV and PAW potentials, in the meta-GGA r²SCAN, the meta-GGA LAK and the GGA PBEsol, each self-consistent. A binding energy is the total energy with one core electron taken from one atom, less the ground state's, with the atoms held. The valence electrons relax about the hole. The hole is spherical and has no spin, and the other core electrons are frozen, so there are no multiplets, spin–orbit splittings, satellites or widths. The structures were relaxed beforehand in our DFT code's r²SCAN. The runs have the one k-point (¼, ¼, 0), 0.2 eV of Gaussian smearing and no spin. The electron goes to the Fermi level, so the cell stays neutral. The hole's periodic images are removed by this study's own model of a Gaussian charge between grounded plates, with the oxide's calculated optical permittivity. The metal's electrons screen the hole, partly on its own atom, whose gain is counted in the bands within about 1 eV of the Fermi level. Holes are made only in the metal and within about 5.5 Å of it, since in so small a cell a further one and its images can pull the oxide's conduction band down to the Fermi level. The defect has the lowest form that a search found near its site, from starts that were built by rule or proposed by learned potentials. It's named as it was built, and its bonds show what it became. Only a few of the added and near atoms have a hole. Most near ones were picked for a bond to an added atom or for the largest change of their potential in our DFT code, so they aren't typical. The Fermi level sets its charge. Its own images are removed by that model too, with the static permittivity and a charge that is fitted to the far atoms' levels. The PAW files are C, Hf_sv_GW, N, O, Ti_sv and Zr_sv. Where mixing didn't settle, a run went on by direct minimisation, and any error from FEXCP is that first try's.", "known_errors": "Against measurements, this study's HSE06 values (r²SCAN's at metals) were off on average by 0.32 eV (28.4%) in 55 shifts of atoms at interfaces or defects (with the right sign in 50 of the 51 of 0.3 eV or more), 0.33 eV (12.1%) in 16 shifts between layers (with the right sign in 16 of the 16 of 0.3 eV or more) and 0.42 eV (42% of a typical shift of 1 eV) in 38 lines counted from another element's or from a metal's Fermi level. Our marks are 25% with nine right signs in ten for each of the first two groups, and 0.5 eV for the third. By those, the first misses. Without GeO₂'s values, whose miss led us to change Ge's PAW file, the first group was 0.29 eV (26.6%) off, and the first misses. 49 more measured values have no calculated one. A measured peak's assignment to a bonding is itself often inferred, and some were measured on another shell, as Ga's and Ge's 3d. As a test of the frozen core, HSE06's shifts between gas molecules were set against all-electron ΔSCF in PySCF: C 1s was, on average over 6 shifts, 0.09 eV (2%) off, mostly too large; Ti 2p was, in one shift, 0.29 eV (7%) too large; N 1s was, on average over 5 shifts, 0.07 eV (2%) off. The oxide's binding energies include this model's interface dipole, and are probably too high: against 18 measurements, such stacks' barriers for electrons in our DFT code's HSE06 were 0.8 eV off on average (25%) with oxidised interfaces and 1.3 eV (42%) with stoichiometric ones, mostly too low. In r²SCAN, in two stacks on Ru, a 4 × 4 mesh of k-points lowered the metal's line by 0.12 to 0.13 eV, which can be most of a metal atom's shift, and six of the oxide's by up to 0.06 eV (6% of a shift of 1 eV). In four stacks, twice the area moved eight of the oxide's lines by −0.07 to +0.12 eV. It raised most those whose hole draws part of an electron into the oxide, as happens where the barrier is low. ", "notes": ["The oxide's first layer at interface 1 is polarised the other way, which makes a head-to-head wall about 5 Å in, with an extra O atom. The Zr atoms at the head-to-head wall can trap electrons, which then count in the charge state of a defect beside them."], "conventions": "A shift is positive where the binding energy is higher, and counts from a layer's mean line in the clean stack: Ti 2p and N 1s from that of the electrode. A mean line is that of the layer's regular inner atoms, with their mean initial state and the mean screening of up to three of them. In the oxide they are those 3 to 5.5 Å from the metal, which screens them more than it would a thick film, and so unevenly that this zero is uncertain by a few tenths of an eV. A shift's initial-state part is that of the core's Kohn–Sham level in the ground state, and its final-state part is the rest, which comes from how the hole is screened. Each binding energy is calculated as a difference from the same line in a gas, and put on an absolute scale by the measured C 1s at 290.91 eV in CH₄ (as given in Huang, J. Chem. Theory Comput., 20, 7990, 2024), Ti 2p₃/₂ at 465.4 eV in TiCl₄ (as given in Kahk, Faraday Discuss., 236, 364, 2022) and N 1s at 405.56 eV in NH₃ (as given in Huang, J. Chem. Theory Comput., 20, 7990, 2024). A shift uses no measured value. Bader charges are our DFT code's, in r²SCAN, without the hole. Atoms keep their numbers in the clean stack. A depth counts from the plane that divides two layers, which an interface's own atoms can lie on either side of. Added atoms follow the last. A change is an atom's binding energy with the defect, less its own in the clean stack. Places in Å count from the defect's centre, with z across the layers.", "mean_lines_of_the_clean_stack": [{"line": "Ti 2p", "layer": "electrode", "inner_atoms": 40, "of_which_a_hole_counts_in_the_mean": 1, "shift_eV": "the zero", "Ti 2p₃/₂ binding energy from the Fermi level, eV": {"r²SCAN": 455.15, "LAK": 455.02, "PBEsol": 455.59}, "standard_deviation_of_their_initial_state_shifts_in_PBEsol_eV": 0.03}, {"line": "N 1s", "layer": "electrode", "inner_atoms": 20, "of_which_a_hole_counts_in_the_mean": 1, "shift_eV": "the zero", "N 1s binding energy from the Fermi level, eV": {"r²SCAN": 396.98, "LAK": 396.9, "PBEsol": 397.24}, "standard_deviation_of_their_initial_state_shifts_in_PBEsol_eV": 0.02}], "the_same_atoms_in_the_clean_stack": [{"atom": "Ti84", "place": "2.3 Å into the electrode from the electrode's outer plane at interface 1", "bonds_angstrom": {"N105": 2.08, "N106": 2.104, "N102": 2.105, "N67": 2.152, "N66": 2.153, "N62": 2.162}, "bader_charge": 1.81, "Ti 2p shift, eV": {"r²SCAN": 0.01, "LAK": 0.02, "PBEsol": 0.01}, "parts_of_PBEsol's_shift_eV": {"initial_state": -0.02, "final_state": 0.03}, "Ti 2p₃/₂ binding energy from the Fermi level, eV": {"r²SCAN": 455.16, "LAK": 455.04, "PBEsol": 455.6}}, {"atom": "N107", "place": "1.1 Å into the electrode from the electrode's outer plane at interface 1", "bonds_angstrom": {"Ti124": 2.043, "Ti127": 2.048, "Ti128": 2.058, "Ti86": 2.077, "Ti85": 2.114, "Ti89": 2.116}, "bader_charge": -1.89, "N 1s shift, eV": {"r²SCAN": 0.68, "LAK": 0.68, "PBEsol": 0.63}, "parts_of_PBEsol's_shift_eV": {"initial_state": 0.47, "final_state": 0.16}, "N 1s binding energy from the Fermi level, eV": {"r²SCAN": 397.65, "LAK": 397.58, "PBEsol": 397.87}}], "with_the_defect": [{"place": "1.1 Å into the electrode from the electrode's outer plane at interface 1", "new_bonds_angstrom": {"Ti81–C375": 2.1, "Ti84–C375": 2.09, "Ti85–C375": 2.09, "Ti122–C375": 2.06, "Ti123–C375": 2.05, "Ti127–C375": 2.05}, "atoms_with_a_hole": [{"atom": "C375", "which": "added", "place": "1.1 Å into the electrode from the electrode's outer plane at interface 1", "bonds_angstrom": {"Ti123": 2.051, "Ti127": 2.052, "Ti122": 2.057, "Ti85": 2.09, "Ti84": 2.094, "Ti81": 2.096}, "bader_charge": -2.06, "C 1s binding energy from the Fermi level, eV": {"r²SCAN": 282.46, "LAK": 282.48, "PBEsol": 282.79}}, {"atom": "Ti84", "which": "bonded to the added C", "place": "2.3 Å into the electrode from the electrode's outer plane at interface 1", "bonds_angstrom": {"C375": 2.094, "N105": 2.101, "N106": 2.118, "N67": 2.149, "N62": 2.158, "N66": 2.174}, "bader_charge": 1.8, "Ti 2p shift, eV": {"r²SCAN": -0.07, "LAK": -0.05, "PBEsol": -0.09}, "parts_of_PBEsol's_shift_eV": {"initial_state": -0.19, "final_state": 0.1}, "Ti 2p₃/₂ binding energy from the Fermi level, eV": {"r²SCAN": 455.08, "LAK": 454.97, "PBEsol": 455.5}, "change_eV": {"r²SCAN": -0.09, "LAK": -0.07, "PBEsol": -0.1}, "parts_of_PBEsol's_change_eV": {"initial_state": -0.17, "final_state": 0.07}}, {"atom": "N107", "which": "3.0 Å from the defect's centre", "place": "1.1 Å into the electrode from the electrode's outer plane at interface 1", "bonds_angstrom": {"Ti124": 2.049, "Ti127": 2.06, "Ti128": 2.071, "Ti86": 2.093, "Ti89": 2.127, "Ti85": 2.142}, "bader_charge": -1.86, "N 1s shift, eV": {"r²SCAN": 0.57, "LAK": 0.56, "PBEsol": 0.53}, "parts_of_PBEsol's_shift_eV": {"initial_state": 0.39, "final_state": 0.14}, "N 1s binding energy from the Fermi level, eV": {"r²SCAN": 397.54, "LAK": 397.46, "PBEsol": 397.77}, "change_eV": {"r²SCAN": -0.11, "LAK": -0.12, "PBEsol": -0.1}, "parts_of_PBEsol's_change_eV": {"initial_state": -0.07, "final_state": -0.03}}], "near_atoms_angstrom": {"C375": [0.0, 0.0, 0.0], "Ti123": [-1.49, 0.85, 1.13], "Ti127": [1.48, 0.89, 1.11], "Ti122": [0.04, -1.73, 1.12], "Ti85": [0.0, 1.73, -1.18], "Ti84": [1.5, -0.89, -1.16], "Ti81": [-1.5, -0.87, -1.18], "O361": [1.54, -0.84, 2.36], "N67": [1.54, 0.86, -2.4], "O145": [-0.02, 1.81, 2.39], "N63": [-1.52, 0.87, -2.43], "N62": [0.0, -1.78, -2.42], "N103": [-1.51, 2.62, 0.03], "N118": [-3.03, 0.0, 0.02], "N106": [3.03, -0.03, 0.04], "N105": [1.53, -2.63, 0.02], "N107": [1.53, 2.63, 0.02]}, "PBEsol's initial-state changes of the near atoms' lines, with no hole, eV": {"Ti123 2p": -0.1, "Ti127 2p": -0.11, "Ti122 2p": -0.09, "Ti85 2p": -0.15, "Ti84 2p": -0.17, "Ti81 2p": -0.14, "O361 1s": 0.0, "N67 1s": -0.02, "O145 1s": -0.02, "N63 1s": -0.01, "N62 1s": -0.02, "N103 1s": -0.08, "N118 1s": -0.04, "N106 1s": -0.03, "N105 1s": -0.08, "N107 1s": -0.07}}], "agreement_of_the_functionals_on_the_changes": {"margin": 0.1, "all methods": {"on_each_atom's_sign": {"agree": 0, "disagree": 0, "too_close_to_tell": 2}, "on_each_pair's_order": {"agree": 0, "disagree": 0, "too_close_to_tell": 1}}, "LAK against r²SCAN": {"on_each_atom's_sign": {"agree": 1, "disagree": 0, "too_close_to_tell": 1}, "on_each_pair's_order": {"agree": 0, "disagree": 0, "too_close_to_tell": 1}, "mean_difference": 0.005, "mean_absolute_difference_as_percent_of_the_mean_size": null, "mean_absolute_difference_in_changes_between_atoms_as_percent_of_their_mean_size": null}, "PBEsol against r²SCAN": {"on_each_atom's_sign": {"agree": 0, "disagree": 0, "too_close_to_tell": 2}, "on_each_pair's_order": {"agree": 0, "disagree": 0, "too_close_to_tell": 1}, "mean_difference": 0.0, "mean_absolute_difference_as_percent_of_the_mean_size": null, "mean_absolute_difference_in_changes_between_atoms_as_percent_of_their_mean_size": null}}, "median minutes for one hole on 32 CPUs, with each functional starting from the last one's orbitals": {"PBEsol": 20.8, "r²SCAN": 24.0, "LAK": 20.4}, "run_times": ["single points of the ground state in VASP, in PBEsol, then r²SCAN, then LAK, 2 runs (374 atoms): 4,543 to 8,393 s each on 32 vCPUs (AMD EPYC).", "single points with a core hole in VASP, in PBEsol, then r²SCAN, then LAK, 7 runs (374 atoms): 2,944 to 6,227 s each on 32 vCPUs (AMD EPYC, Intel Xeon)."]}